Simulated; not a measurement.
{"formula": "NbSe2", "space_group": "P6_3/mmc", "property": "optical response and colour of a metal", "method": {"name": "r²SCAN+rVV10", "program": "dft", "known_error": "In our tests on 21 metals, its reflectance near 633 nm missed the measured one by 4 percentage points in the median, but by 19 to 28 in copper, TiN and AuAl₂, and in an earlier test by 38 in VN."}, "notes": ["The spectrum is that of independent particles, without local fields or spin–orbit coupling. The free electrons' damping isn't calculated, but taken as 0.1 eV. The transitions between bands are smeared by 0.1 eV, and their lifetimes, which would smooth peaks and dips, are left out.", "A reflectance is a flat surface's at normal incidence, and the colour is that of its mirror reflection in daylight. They and ε are means over polarisations. The film is free-standing and has that mean ε, and the sunlight is AM1.5G. The sphere is far smaller than the wavelength, and a value for a range is a mean over photon energy. The dip is the lowest clear local minimum from 390 to 750 nm, and its place is only rough.", "These are the figures of the magnetic order that is given, and can change much with that order. The plasma energy and colour can be far off if the moments are false. Local fields would change ε most for light polarised perpendicular to its layers.", "The lowest plasmon is taken as the first energy at which ε₁ rises through zero with an ε₂ under 2, or under 5 if that zero is sharp. The strongest peak of energy loss can lie far higher. Over 8 eV ε₁ often grazes zero, so the plasmon can be many eV wide, and another zero could have counted. Its energy hasn't been tested against measurement.", "The remaining notes are on the crystal's structure and ground state.", "r²SCAN+rVV10 can give a metal moments that are too large, or that the real one lacks, and can choose the wrong order."], "caution": "The crystal's structure or ground state is in some doubt; see the notes after the results.", "values": {"unscreened_plasma_energy_of_free_electrons_eV": 1.52, "least_unscreened_plasma_energy_over_polarisations_eV": 1.32, "polarisation_of_plasmon_and_onset": "across c", "lowest_plasmon_eV": 20.6, "interband_onset_eV": null, "reflectance_percent": {"450 nm": 38, "550 nm": 34, "633 nm": 31, "650 nm": 31}, "permittivity_at_633_nm": {"ε1": 10, "ε2": 5.5}, "dip_in_reflectance": {"wavelength_nm": 620, "reflectance_percent": 31}, "interband_ε2": {"0.5 eV": 0.03, "0.75 eV": 0.02, "1 eV": 1.8, "1.25 eV": 6.0, "1.5 eV": 7.0, "2 eV": 5.2, "3 eV": 11, "5 eV": 12}, "colour_CIELAB": {"L*": 65, "a*": -2, "b*": -5, "C*": 6}, "sunlight_absorbed_by_an_opaque_piece_percent": 66, "daylight_through_a_10_nm_film_percent": 48, "width_of_hyperbolic_range_eV": 0.0, "absorption_of_a_small_sphere_in_water_um2_per_um3": {"400 to 700 nm": 6.7, "700 to 1350 nm": 2.9}, "mean_interband_ε2_from_800_to_2500_nm": 2.9}, "measured": ["Measured: plasma energy 2.71 eV (in the basal plane, conductivity sum rule to 8).", "Measured: plasma energy 1.21 eV (along c, from the integrated optical conductivity, on a single crystal)."], "structure": {"cell": {"a": 3.472, "c": 12.993}, "sites": [["Nb", "2c", "1/3", "2/3", 0.25], ["Se", "4f", "1/3", "2/3", 0.6216]], "relaxed_in": "r²SCAN+rVV10", "starting_structure": "a calculated one from the Materials Project"}, "ground_state": {"method": "r²SCAN+rVV10", "program": "dft", "energy_above_hull_meV_per_atom": 0, "magnetic_order": "ferromagnetic", "kind_of_order_is_decided_in_this_method": false}, "notes_on_the_results": {"notes": ["The free electrons' plasma energy is 1.52 eV (1.6 across c and 1.3 along c). The plasmon is given for light polarised across c, where the crystal conducts best. That polarisation's ε₁ first rises through zero at 0.44 eV, but with an ε₂ of 3.2 that is too damped to count as a plasmon. With such a loss a zero counts only if its width is under a fifth of its energy, and this one's is 0.09 eV, which depends on the assumed damping. The lowest zero that is sharp, or has little loss, is the plasmon at 20.60 eV.", "Up to 8 eV, the mean ε₂ of the transitions between bands has local peaks of 7.1 at 1.6 eV, 11 at 2.9 eV, 15 at 4.2 eV and 14 at 5.4 eV. For light polarised across c, the ε₂ of the transitions between bands is already over 1 at 0.3 eV, the lowest energy that is looked at, so no onset is given. But it falls under 1 higher up. Counting only energies below 5 eV, it stays there longest from 0.38 eV, and that stretch ends at 1.12 eV. A clear window, in which it stays under 1 just above the plasmon, is looked for only where the plasmon lies under 5 eV.", "At 633 nm, by axis, ε is 12 + 7.4i across c and 7.6 + 1.5i along c. Depending on the polarisation, it reflects 35% across c and 22% along c, a contrast of 13 points.", "Between 0.5 and 5 eV, a small sphere of it in water absorbs with its most prominent peak at 3.12 eV, where its cross-section for each volume is 17 μm² per μm³ and ε is 4.2 + 9.1i for the polarisation that absorbs most. By 5 eV that cross-section has risen further, to 37. The sphere's plasmon needs ε₁ near −3.5 and a small ε₂.", "From 7.54 eV to 8 eV, the highest that is looked at, ε₁ is negative for one polarisation and positive for another, and that is the widest of several such stretches. But to count as hyperbolic it has to be larger in size than ε₂ in both, and no such range is 0.05 eV wide. Within that stretch it comes nearest at 7.86 eV, where ε is −0.46 + 2.7i across c and 0.79 + 5.0i along c.", "The remaining notes are on the crystal's structure and ground state.", "The magnetic order is undecided, since the lowest states are too close to rank with confidence."]}, "run_times": {"this_property": ["r²SCAN+rVV10 single point with independent-particle optics (6 atoms, 768 k-points, 49 empty bands, spin-polarised): 25 min on 4 vCPUs (AMD EPYC)."]}}